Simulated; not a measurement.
{"formula": "HfNi3", "space_group": "P6_3/mmc", "property": "relaxed structure and formation energy", "method": {"name": "r²SCAN", "program": "dft", "known_error": "On alloys and other crystals with few anions or none in our tests, it missed measured formation enthalpies by 0.05 eV per atom and volumes by 1.5% on average. Its competing phases and elements may have used any of our builds. Put on one zero, their energies agreed within 0.13 meV per atom in nine of ten, but about one magnetic run in fifty ended in another state."}, "notes": ["A learned potential took the relaxation's first steps, and DFT finished it. No distortion of lower symmetry was looked for, except any that an order of spins or orbitals brings, so the crystal may be unstable against one.", "The values with spin–orbit coupling rest on a further run, with no atom moved. All the others leave it out.", "The hull is built from a list of measured and predicted phases of these elements, in the same method. Most of those were relaxed by a learned potential and then loosely by DFT, which in a few left the potential's cell as it was.", "In our tests the cohesive energies of 22 transition metals missed by 0.4 eV per atom on average, and a compound carries its elements' errors in proportion.", "The states at the Fermi level are averaged over about 0.1 eV.", "A label such as Hf1 counts that element's sites, in the structure's order.", "The formation energy is relative to hcp Hf and ferromagnetic fcc Ni.", "The relaxed crystal is itself among the listed phases, one from the Materials Project."], "values": {"formation_energy_eV_per_atom": -0.5, "energy_above_hull_meV_per_atom": 0, "cohesive_energy_eV_per_atom": 5.58, "band_gap_eV": 0.0, "states_at_fermi_level_per_eV_per_atom": 0.24, "unenhanced_sommerfeld_coefficient_mJ_per_K2_per_mol_of_atoms": 0.56, "density_g_per_cm3": 11.7, "volume_Å3_per_atom": 12.58, "magnetic_order": "none", "formation_energy_with_spin_orbit_eV_per_atom": -0.506, "band_gap_with_spin_orbit_eV": 0.0, "states_at_fermi_level_with_spin_orbit_per_eV_per_atom": 0.23, "dimensions_of_bonding": 3, "is_polar": false, "nearest_neighbours_Å": {"Ni–Ni": 2.43, "Hf–Ni": 2.62}, "neighbours": {"Hf1": "12 Ni at 2.62 Å [anticuboctahedron]", "Hf2": "12 Ni (9 at 2.62 and 3 at 2.66 Å) [anticuboctahedron]", "Hf3": "12 Ni (6 at 2.62, 3 at 2.65 and 3 at 2.66 Å) [cuboctahedron]", "Ni1": "8 Ni (2 at 2.43, 4 at 2.58 and 2 at 2.80 Å) and 4 Hf (2 at 2.62 and 2 at 2.65 Å) [anticuboctahedron]", "Ni2": "8 Ni at 2.44 to 2.80 Å and 4 Hf (3 at 2.62 and 1 at 2.66 Å) [anticuboctahedron]", "Ni3": "8 Ni at 2.55 to 2.64 Å and 4 Hf (3 at 2.62 and 1 at 2.66 Å) [cuboctahedron]"}, "shortest_distances_of_other_pairs_Å": {"Hf–Hf": 3.59}, "lowest_mixture_of_other_formulas": [{"formula": "Hf8Ni21", "space_group": "P-1", "share_of_atoms": 0.518, "formation_energy_eV_per_atom": -0.456, "structure_is_from": "the Materials Project"}, {"formula": "Hf2Ni7", "space_group": "C2/m", "share_of_atoms": 0.482, "formation_energy_eV_per_atom": -0.429, "structure_is_from": "the Materials Project"}], "energy_above_that_mixture_meV_per_atom": -57}, "measured": ["The measured enthalpy of formation is −0.52 eV per atom, taken here to be of the form with space group P6_3/mmc (quoted by Dey et al., arXiv:1703.10035, 2017).", "A measured enthalpy of formation is usually for about 298 K, and from the elements in their standard states. It includes zero-point motion and the heat that the compound and its elements take up from 0 K, which a calculated formation energy leaves out.", "Measured: formation enthalpy -200 kJ/mol.", "Measured: formation enthalpy -200 kJ/mol, or -0.52 eV per atom."], "structure": {"cell": {"a": 5.233, "c": 21.212}, "sites": [["Hf", "2b", 0, 0, 0.25], ["Hf", "4f", "1/3", "2/3", 0.0459], ["Hf", "4f", "1/3", "2/3", 0.6511], ["Ni", "6h", 0.4883, 0.9766, 0.25], ["Ni", "12k", 0.1553, 0.3106, 0.5513], ["Ni", "12k", 0.1679, 0.3358, 0.1496]], "relaxed_in": "r²SCAN", "before_relaxation": {"source": "a calculated one from the Materials Project", "space_group": "P6_3/mmc", "cell": {"a": 5.22, "c": 21.191}, "sites": [["Hf", "2b", 0, 0, 0.25], ["Hf", "4f", "1/3", "2/3", 0.0461], ["Hf", "4f", "1/3", "2/3", 0.651], ["Ni", "6h", 0.4888, 0.9776, 0.25], ["Ni", "12k", 0.1558, 0.3116, 0.5512], ["Ni", "12k", 0.1676, 0.3352, 0.1495]]}}, "notes_on_the_results": {"notes": ["Another structure of this formula, one from the Materials Project in space group R-3m, lies 2 meV per atom above the crystal, which counts as a tie, and has nearly the same volume.", "No lower state came from starting with parallel spins."]}, "run_times": {"relaxation_and_ground_state": ["The learned potential PET-OMat, first guess at the structure, which DFT may not use (40 atoms): 7 s on 4 vCPUs (AMD EPYC).", "r²SCAN single point, 5 runs (40 atoms): from 21 s (98 k-points, light settings) to 68 s (300 k-points) on 16 vCPUs (Intel Xeon), summing to 3.8 min.", "r²SCAN relaxation (40 atoms, 98 k-points, 6 steps): 76 s on 16 vCPUs (Intel Xeon).", "r²SCAN single point with band energies (40 atoms, 128 k-points, bands at 78 k-points): 1.7 min on 16 vCPUs (Intel Xeon).", "r²SCAN single point with density of states (40 atoms, 72 k-points, 576-point k-mesh for the density of states): 71 s on 16 vCPUs (Intel Xeon).", "r²SCAN+SOC single point with density of states (40 atoms, 72 k-points, 576-point k-mesh for the density of states): 4.1 min on 16 vCPUs (Intel Xeon).", "Together these used 3.2 vCPU-hours."]}}